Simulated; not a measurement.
{"series": "on several surfaces: H₂S replaces a surface OH with SH, releasing H₂O", "what_changes": "the surface", "about": "These values are gathered from the members' own records, and the series may have further members that aren't given here. A pair of members is compared in the methods that have both. The methods disagree on it if two put it in opposite orders, each by more than any stated margin, and it's otherwise too close to tell if one is within that margin. Signs are counted likewise. A percentage is null where the mean size is within the margin. Agreement between methods doesn't show that they're right.", "quantities": [{"quantity": "the barrier from the lowest earlier minimum on the surface to the saddle, in eV"}, {"quantity": "the largest rise on the whole way from the reactants to the products, any desorption included, in eV"}, {"quantity": "the saddle's energy from the gas, in eV"}, {"quantity": "the adsorption energy, in eV", "methods_and_checks": [{"for": ["amorphous InGaZnO₄ with 6.9 OH per nm²", "hydroxylated monoclinic HfO₂(-111), with 2.3 terminal OH and 2.3 bridging OH per nm²", "hydroxylated α-Al₂O₃(0001), with 15.3 bridging OH per nm²"], "about": "Plane-wave PAW DFT on slabs in VASP 6.6.1, with no zero-point terms. A learned potential proposed the structures, r²SCAN+rVV10 converged them, and any other method is a single point on those. This sort of step hasn't been checked against measurements. Where 17 of our saddles' energies from the gas were set against experiments, mostly for small molecules on silicon and metals, r²SCAN+rVV10 was off by 0.38 eV on average (70% of their mean size), and too low in 16. On the same structures the error was 0.30 eV (55%) in rev-vdW-DF2, 0.28 eV (51%) in RPBE. These checks, and any counts of repeated searches, are from calculations in our DFT code, another code. On our DFT code's structures for 81 cases, VASP's barriers and energies differed from that code's by a mean 0.016 eV in r²SCAN+rVV10 (1.4% of their mean size), by 0.009 eV or less in HSE06-D3(BJ) and RPBE (under 1%), and by 0.031 eV in rev-vdW-DF2 (3%). In the 38 quickest of 64 cases that were repeated whole, r²SCAN+rVV10's values differed by a median 0.013 eV (1%). But three of those searches ended with another path or site, and had values up to fourfold, or 1.5 eV, apart. RPBE has no dispersion term, so can put a state that dispersion binds, as it does a large adsorbed molecule, far too high. The methods' agreement is therefore also counted without it."}, {"for": ["α-cristobalite SiO₂(101) with 4.9 single silanols per nm²"], "about": "Plane-wave PAW DFT on slabs in VASP 6.6.1, with no zero-point terms. A learned potential proposed the structures, r²SCAN+rVV10 converged them, and any other method is a single point on those. This sort of step hasn't been checked against measurements. Where 17 of our saddles' energies from the gas were set against experiments, mostly for small molecules on silicon and metals, r²SCAN+rVV10 was off by 0.38 eV on average (70% of their mean size), and too low in 16. On the same structures the error was 0.30 eV (55%) in rev-vdW-DF2, 0.28 eV (51%) in RPBE. These checks, and any counts of repeated searches, are from calculations in our DFT code, another code. On our DFT code's structures for 81 cases, VASP's barriers and energies differed from that code's by a mean 0.016 eV in r²SCAN+rVV10 (1.4% of their mean size), by 0.009 eV or less in HSE06-D3(BJ) and RPBE (under 1%), and by 0.031 eV in rev-vdW-DF2 (3%). In the 38 quickest of 64 cases that were repeated whole, r²SCAN+rVV10's values differed by a median 0.013 eV (1%). But three of those searches ended with another path or site, and had values up to fourfold, or 1.5 eV, apart. RPBE has no dispersion term, so can put a state that dispersion binds, as it does a large adsorbed molecule, far too high. The methods' agreement is therefore also counted without it. A value “on a cluster” is a hybrid's on the slab, corrected to the named method on a cluster that is cut from it, and so isn't independent of that hybrid's."}], "members": [{"member": "amorphous InGaZnO₄ with 6.9 OH per nm²", "note": "Its own record lists a doubt. Its path starts with one bond already parted, for which no saddle was located. Its barrier is out of a deeper well, in which a bond has already changed. It lies at whichever site of one amorphous patch its own search chose, so a difference from another member can be that of their sites.", "r²SCAN+rVV10": -0.65, "HSE06-D3(BJ)": -0.63, "rev-vdW-DF2": -0.53, "RPBE": 0.24}, {"member": "hydroxylated monoclinic HfO₂(-111), with 2.3 terminal OH and 2.3 bridging OH per nm²", "note": "Its own record lists a doubt.", "r²SCAN+rVV10": -0.97, "HSE06-D3(BJ)": -1.0, "rev-vdW-DF2": -0.87, "RPBE": -0.24}, {"member": "hydroxylated α-Al₂O₃(0001), with 15.3 bridging OH per nm²", "note": "Its own record lists a doubt.", "r²SCAN+rVV10": -0.45, "HSE06-D3(BJ)": -0.48, "rev-vdW-DF2": -0.41, "RPBE": -0.03}, {"member": "α-cristobalite SiO₂(101) with 4.9 single silanols per nm²", "r²SCAN+rVV10": -0.38, "CCSD(T) on a cluster": -0.38, "HSE06-D3(BJ)": -0.42, "rev-vdW-DF2": -0.36, "RPBE": -0.12, "ωB97M-V on a cluster": -0.39}], "agreement": {"margin": 0.03, "all methods but RPBE and CCSD(T) on a cluster and ωB97M-V on a cluster": {"on_each_member's_sign": {"agree": 4, "disagree": 0}, "on_each_pair's_order": {"agree": 6, "disagree": 0}}, "all methods": {"on_each_member's_sign": {"agree": 2, "disagree": 1, "too_close_to_tell": 1}, "on_each_pair's_order": {"agree": 3, "disagree": 3}}, "HSE06-D3(BJ) against r²SCAN+rVV10": {"on_each_member's_sign": {"agree": 4, "disagree": 0}, "on_each_pair's_order": {"agree": 6, "disagree": 0}, "mean_difference": -0.02, "mean_absolute_difference_as_percent_of_the_mean_size": 4.9, "mean_absolute_difference_in_changes_between_members_as_percent_of_their_mean_size": 9.1}, "rev-vdW-DF2 against r²SCAN+rVV10": {"on_each_member's_sign": {"agree": 4, "disagree": 0}, "on_each_pair's_order": {"agree": 6, "disagree": 0}, "mean_difference": 0.07, "mean_absolute_difference_as_percent_of_the_mean_size": 11.4, "mean_absolute_difference_in_changes_between_members_as_percent_of_their_mean_size": 18.3}, "RPBE against r²SCAN+rVV10": {"on_each_member's_sign": {"agree": 2, "disagree": 1, "too_close_to_tell": 1}, "on_each_pair's_order": {"agree": 3, "disagree": 3}, "mean_difference": 0.575, "mean_absolute_difference_as_percent_of_the_mean_size": 93.9, "mean_absolute_difference_in_changes_between_members_as_percent_of_their_mean_size": 111.7}}}, {"quantity": "the reaction energy, in eV"}]}